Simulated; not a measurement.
{"formula": "Mg2SnBi", "space_group": "P4/mmm", "property": "optical response and colour of a metal", "method": {"name": "r²SCAN+rVV10", "program": "dft", "known_error": "In our tests on 21 metals, its reflectance near 633 nm missed the measured one by 4 percentage points in the median, but by 19 to 28 in copper, TiN and AuAl₂, and in an earlier test by 38 in VN."}, "notes": ["The spectrum is that of independent particles, without local fields or spin–orbit coupling. The free electrons' damping isn't calculated, but taken as 0.1 eV. The transitions between bands are smeared by 0.1 eV, and their lifetimes, which would smooth peaks and dips, are left out.", "The lowest plasmon is taken as the first energy at which ε₁ rises through zero with an ε₂ under 2, or under 5 if that zero is sharp. The strongest peak of energy loss can lie far higher. Over 8 eV ε₁ often grazes zero, so the plasmon can be many eV wide, and another zero could have counted. Its energy hasn't been tested against measurement."], "values": {"unscreened_plasma_energy_of_free_electrons_eV": 9.36, "least_unscreened_plasma_energy_over_polarisations_eV": 7.65, "polarisation_of_plasmon_and_onset": "across c", "lowest_plasmon_eV": 12.9, "interband_onset_eV": null, "reflectance_percent": {"450 nm": 69, "550 nm": 53, "633 nm": 74, "650 nm": 75}, "permittivity_at_633_nm": {"ε1": -13, "ε2": 5.6}, "dip_in_reflectance": {"wavelength_nm": 540, "reflectance_percent": 53}, "interband_ε2": {"0.5 eV": 37, "0.75 eV": 18, "1 eV": 10, "1.25 eV": 8.0, "1.5 eV": 4.7, "2 eV": 4.7, "3 eV": 10, "5 eV": 3.5}, "plasmonic_quality_−ε1/ε2_at_633_nm": 2.3, "colour_CIELAB": {"L*": 83, "a*": 14, "b*": -4, "C*": 15}, "sunlight_absorbed_by_an_opaque_piece_percent": 20, "daylight_through_a_10_nm_film_percent": 33, "width_of_hyperbolic_range_eV": 0.0, "absorption_of_a_small_sphere_in_water_um2_per_um3": {"400 to 700 nm": 14, "700 to 1350 nm": 2.8}, "mean_interband_ε2_from_800_to_2500_nm": 14}, "structure": {"cell": {"a": 4.868, "c": 4.175}, "sites": [["Mg", "2e", 0, 0.5, 0.5], ["Sn", "1a", 0, 0, 0], ["Bi", "1c", 0.5, 0.5, 0]], "relaxed_in": "r²SCAN+rVV10", "starting_structure": "a calculated one from the Alexandria database"}, "ground_state": {"method": "r²SCAN+rVV10", "program": "dft", "energy_above_hull_meV_per_atom": 161, "magnetic_order": "none"}, "notes_on_the_results": {"notes": ["A reflectance is a flat surface's at normal incidence, and the colour is that of its mirror reflection in daylight. They and ε are means over polarisations. The film is free-standing, and the sunlight is AM1.5G. The sphere is far smaller than the wavelength, and a value for a range is a mean over photon energy. The dip is the lowest clear local minimum from 390 to 750 nm, and its place is only rough.", "The crystal is so anisotropic that the film is calculated from the whole tensor of ε, and not from its mean. The film's value is the daylight that passes through flat grains which are much wider than the wavelength, averaged over all their orientations, for unpolarised light that falls face on. A single crystal 10 nm thick would pass 31 to 37%, depending on its orientation. A film whose grains are far smaller than its thickness would pass 34%, by Bruggeman's effective medium. We haven't tested either model of the grains against a measured film, and grains of a size between them can give a value outside both.", "The free electrons' plasma energy is 9.36 eV (10.1 across c and 7.6 along c). The plasmon is given for light polarised across c, where the crystal conducts best. With the transitions between bands, the lowest plasmon lies at 12.90 eV, where that polarisation's ε₁ rises through zero and ε₂, with the free electrons' part, is 0.29.", "Up to 8 eV, the mean ε₂ of the transitions between bands has local peaks of 18 at 2.6 eV and 15 at 3.6 eV. For light polarised across c, the ε₂ of the transitions between bands is already over 1 at 0.3 eV, the lowest energy that is looked at, so no onset is given. A clear window, in which it stays under 1 just above the plasmon, is looked for only where the plasmon lies under 5 eV.", "At 633 nm, by axis, ε is −20 + 3.9i across c and 1.6 + 9.2i along c. Depending on the polarisation, it reflects 92% across c and 38% along c, a contrast of 55 points by the unrounded values.", "Between 0.5 and 5 eV, a small sphere of it in water absorbs with its most prominent peak at 2.22 eV, where its cross-section for each volume is 21 μm² per μm³ and ε is −7.3 + 7.3i for the polarisation that absorbs most. By 5 eV that cross-section has risen further, to 67. The sphere's plasmon needs ε₁ near −3.5 and a small ε₂.", "From 1.90 eV to 2.69 eV, ε₁ is negative for one polarisation and positive for another, and that is the widest of several such stretches. But to count as hyperbolic it has to be larger in size than ε₂ in both, and no such range is 0.05 eV wide. Within that stretch it comes nearest at 2.28 eV, where ε is −5.8 + 11i across c and 6.6 + 14i along c."]}, "run_times": {"this_property": ["r²SCAN+rVV10 single point with independent-particle optics (4 atoms, 588 k-points, 294-point k-mesh for the optics, 55 bands, k·p interpolation between the k-points): 32 s on 4 vCPUs (AMD EPYC)."]}}